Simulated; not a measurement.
{"formula": "Sc3MgRu2", "space_group": "P4/mmm", "property": "surface energy and work function", "of": {"face": "(0 0 1)", "terminations": ["Mg, with Sc at 2.32 Å beneath it as cut", "Sc, with Ru at 1.43 Å beneath it as cut"]}, "method": {"name": "r²SCAN on a slab", "program": "dft", "known_error": "In our r²SCAN tests, work functions were 0.2 eV too low on average and up to 0.7 (37 faces of 16 crystals), and five elements' mean surface energies within 21% of measurement; compounds' are untested."}, "notes": ["The surface stress is rough: in our test on one face of a metal, it went from 0.8 to 1.9 N/m with the mesh and the thickness.", "The cut breaks 38.0 Sc–Mg (3.26 Å) bonds per nm², for the two new faces together.", "The slab's two sides differ, so its energy and stress are their means, and any pair of numbers is in the order of the terminations.", "The slab is bare and stoichiometric. A learned potential (PET-OMat) chose its cut and starting positions, from which r²SCAN relaxed it, with its middle held. A reconstruction may have been missed, and no other thickness was tried."], "structure": {"cell": {"a": 3.243, "c": 10.778}, "sites": [["Sc", "1a", 0, 0, 0], ["Sc", "2g", 0, 0, 0.2852], ["Mg", "1d", 0.5, 0.5, 0.5], ["Ru", "2h", 0.5, 0.5, 0.1528]], "relaxed_in": "r²SCAN", "starting_structure": "a calculated one from the Materials Project", "slab": {"atoms": 6, "thickness_A": 10.8, "surface_cell": {"a": 3.24, "b": 3.24, "gamma": 90.0}}}, "values": {"mean_surface_energy_J_per_m2": 0.82, "work_function_eV": [3.28, 2.97], "mean_tensile_surface_stress_averaged_over_directions_N_per_m": 1.0, "outer_atoms_move_out_from_slab_middle_A": [{"Mg": -0.03}, {"Sc": -0.01}]}, "ground_state": {"method": "r²SCAN", "program": "dft", "energy_above_hull_meV_per_atom": 0, "magnetic_order": "none"}, "run_times": {"this_property": ["The learned potential PET-OMat, first guess at the structure, which DFT may not use (6 atoms): 10 s on 4 vCPUs (AMD EPYC).", "The learned potential PET-OMat, screening and relaxations of candidate slabs, 3 runs (at most 112 atoms): from 75 s (1 face) to 4.0 min (14 faces) on 16 vCPUs, summing to 6.6 min.", "r²SCAN relaxation in a fixed cell, 5 runs (cell with vacuum): from 7 s (6 atoms, 144 k-points, 5 steps) to 11 min (60 atoms, 24 k-points, 15 steps) on 16 vCPUs (AMD EPYC), summing to 17 min.", "r²SCAN single point, 4 runs (6 atoms): from 11 s (2,023 k-points) to 38 s (1,785 k-points) on 4 vCPUs, summing to 93 s.", "r²SCAN single point, 5 runs: from 16 s (12 atoms, 1,020 k-points) to 2.9 min (60 atoms, 51 k-points, cell with vacuum) on 16 vCPUs (AMD EPYC), summing to 7.1 min.", "Together these used 8.4 vCPU-hours.", "These runs were for 5 cuts of its faces together."]}}